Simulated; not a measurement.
{"material": "amorphous SiO₂", "defect": "W in place of Si", "method": "These results are calculated by density functional theory, in the hybrid HSE06 unless a key names another functional. The film is modelled by 6 periodic cells, with no surface, which were chosen from 12 for a low energy, a wide gap and few dangling bonds. First the learned potential PET-MAD-S 1.6 quenched them from the melt at about 80 K/ps, with springs to keep hot anions from pairing. r²SCAN then aged each by keeping whichever of over 100 local disturbances lowered it, and r²SCAN+rVV10 relaxed it to zero stress. Plain r²SCAN then relaxed its atoms once more. Each site is a random Si atom of a cell. The film only relaxes about the defect, and isn't melted or annealed with it, so an impurity that was there during growth may be bonded otherwise. Our plane-wave PAW DFT code relaxed each charge at fixed volume and spin, first in r²SCAN (500 eV) from distorted starts and from the neighbouring charges' structures, and then in HSE06 (450 eV) from the best of those, at the k-point (¼, ¼, ¼), with Γ too for the band edges. Spin–orbit coupling and zero-point motion are left out. Charged cells have Kumagai and Oba's correction, and vertical levels that of Gake et al., both in our own code, with the film's dielectric constants from perturbation theory in r²SCAN, at Γ in one to three of its cells.", "known_error": "In our tests, mostly on vacancies, H and main-group guests in oxides and nitrides, a site's thermodynamic level in HSE06 moved by 0.05 eV in VASP at the same structures (root mean square), by 0.2 in a cell four times as large, and by 0.2 with 60% more starts, which moved a mean of six sites by 0.1. Most hardly moved, and a few by 1 eV or more. Those starts moved HSE06's vertical levels by 0.4 eV, and formation energies in both HSE06 and r²SCAN by 0.2, apart from two sites in Si₃N₄. Where we compared them, HSE06's gaps of such cells lay from about 1.5 eV under measured ones (SiO₂ and AlN) to about 1 over (Nb₂O₅), so whether a level near an edge is in a real film's gap isn't settled.", "check_against_measurements": "In HSE06, eleven vertical levels in amorphous oxides were 0.9 eV from measured absorption, photoemission and detrapping energies (root mean square), which misses our bar of 0.6, though an absorption also has the attraction that these leave out. The error in a change was 1.2 eV, against 2.1 for predicting none. HSE06's thermodynamic levels in two silicate glasses failed against redox potentials in melts: under 80% of pairs were in order, and changes were worse than predicting none. A melt compensates each charge and these cells don't, and the errors follow the defect's charge, by about 1 eV for each unit.", "warnings": ["Some of these results are doubtful; see the notes after them."], "definitions": "A level is the Fermi level at which two relaxed charges are equal in energy, whatever barrier lies between them. A vertical level keeps the atoms of its first charge, and has no attraction between electron and hole. Each method's edges are its own highest filled and lowest empty levels of the same cell with nothing added. They can be tail states, and they and the film's own traps can lie on the miscoordinated atoms that a fast quench leaves. U is the level at which a charge gains an electron less that at which it loses one. It is given only at sites where every carrier is on or beside the defect, and the spin on the W changes in both steps with no bond between anions made or broken, so its mean needn't be the difference of the mean levels. A carrier counts as spread if under about half of it lies in a sphere of 15 atoms' volume. So small a cell can't hold a shallow, hydrogen-like state. A state with no unpaired electron is spin-restricted. Each method has its own state of each charge, which is the lowest that it found, except that one with a spread carrier has to be 0.7 eV lower to count, and one with a carrier trapped elsewhere 0.5 eV. Charges that weren't tried can be lower, as the film itself can trap further carriers. A bond is any contact within 0.45 Å of the covalent radii's sum that no third atom bridges at over 80°. Formation energies have the Fermi level at the method's own valence edge, and exchange atoms with bcc W and Si. They leave out what the glass itself gained, where undoing the defect shows a gain. If the W held all the change, its formal valence would be the charge plus 4.", "charges_tried": ["+2", "+1", "0", "−1"], "sites": 6, "levels": [{"charges": "+2/+1", "above_valence_edge_in_hse06_ev": {"mean": 2.11, "standard_deviation": 0.12, "sites": 6}, "below_conduction_edge_in_hse06_ev": {"mean": 5.38, "standard_deviation": 0.11, "sites": 6}, "above_valence_edge_by_site_in_hse06_ev": [2.14, 2.2, 2.23, 2.16, 1.9, 2.06], "above_valence_edge_in_r2scan_ev": {"mean": 1.39, "standard_deviation": 0.13, "sites": 6}}, {"charges": "+1/0", "above_valence_edge_in_hse06_ev": {"mean": 4.08, "standard_deviation": 0.33, "sites": 6}, "below_conduction_edge_in_hse06_ev": {"mean": 3.42, "standard_deviation": 0.32, "sites": 6}, "above_valence_edge_by_site_in_hse06_ev": [4.23, 4.42, 4.16, 4.25, 3.91, 3.48], "above_valence_edge_in_r2scan_ev": {"mean": 3.3, "standard_deviation": 0.32, "sites": 6}}, {"charges": "0/−1", "above_valence_edge_in_hse06_ev": {"mean": 6.07, "standard_deviation": 0.46, "sites": 6}, "below_conduction_edge_in_hse06_ev": {"mean": 1.42, "standard_deviation": 0.45, "sites": 6}, "above_valence_edge_by_site_in_hse06_ev": [6.47, 6.11, 5.33, 6.63, 5.92, 5.95], "above_valence_edge_in_r2scan_ev": {"mean": 5.1, "standard_deviation": 0.5, "sites": 6}}], "vertical_levels": [{"from_charge": "+2", "to_charge": "+1", "above_valence_edge_in_hse06_ev": {"mean": 3.63, "standard_deviation": 0.48, "sites": 6}, "below_conduction_edge_in_hse06_ev": {"mean": 3.86, "standard_deviation": 0.47, "sites": 6}, "above_valence_edge_by_site_in_hse06_ev": [3.69, 3.47, 3.44, 3.46, 3.18, 4.55]}, {"from_charge": "+1", "to_charge": "+2", "above_valence_edge_in_hse06_ev": {"mean": 0.55, "standard_deviation": 0.56, "sites": 6}, "below_conduction_edge_in_hse06_ev": {"mean": 6.94, "standard_deviation": 0.56, "sites": 6}, "above_valence_edge_by_site_in_hse06_ev": [0.51, 0.94, 1.0, 0.86, 0.47, -0.49], "notes_on_hse06": ["At 1 of the 6 sites it lies within the valence band."]}, {"from_charge": "+1", "to_charge": "0", "above_valence_edge_in_hse06_ev": {"mean": 5.47, "standard_deviation": 0.44, "sites": 6}, "below_conduction_edge_in_hse06_ev": {"mean": 2.02, "standard_deviation": 0.43, "sites": 6}, "above_valence_edge_by_site_in_hse06_ev": [5.64, 6.12, 5.42, 5.59, 5.28, 4.78]}, {"from_charge": "0", "to_charge": "+1", "above_valence_edge_in_hse06_ev": {"mean": 2.69, "standard_deviation": 0.28, "sites": 6}, "below_conduction_edge_in_hse06_ev": {"mean": 4.8, "standard_deviation": 0.27, "sites": 6}, "above_valence_edge_by_site_in_hse06_ev": [2.75, 2.94, 2.91, 2.82, 2.52, 2.21]}, {"from_charge": "0", "to_charge": "−1", "above_valence_edge_in_hse06_ev": {"mean": 7.86, "standard_deviation": 0.32, "sites": 6}, "below_conduction_edge_in_hse06_ev": {"mean": -0.36, "standard_deviation": 0.31, "sites": 6}, "above_valence_edge_by_site_in_hse06_ev": [8.07, 8.04, 8.14, 7.98, 7.56, 7.34], "notes_on_hse06": ["At 5 of the 6 sites it lies within the conduction band."]}, {"from_charge": "−1", "to_charge": "0", "above_valence_edge_in_hse06_ev": {"mean": 4.45, "standard_deviation": 0.62, "sites": 6}, "below_conduction_edge_in_hse06_ev": {"mean": 3.05, "standard_deviation": 0.61, "sites": 6}, "above_valence_edge_by_site_in_hse06_ev": [5.2, 4.22, 3.81, 5.24, 4.28, 3.93]}], "u_by_charge_in_hse06_ev": {"+1": {"mean": 1.96, "standard_deviation": 0.28, "sites": 6}, "0": {"mean": 1.99, "standard_deviation": 0.49, "sites": 6}}, "states_in_hse06": [{"charge": "+2", "sites_where_it_is_the_lowest_of_the_charges_tried_somewhere_in_the_gap": 6, "sites_by_unpaired_electrons": {"0": 6}, "bonds_of_the_added_W": {"O": {"mean_number": 4.3, "mean_length_angstrom": 1.81}}, "formation_energy_in_r2scan_ev": {"mean": 0.56, "standard_deviation": 0.37, "sites": 6}}, {"charge": "+1", "sites_by_where_its_carriers_lie": {"on or beside the defect": 6}, "sites_where_it_is_the_lowest_of_the_charges_tried_somewhere_in_the_gap": 6, "sites_by_unpaired_electrons": {"1": 6}, "sites_by_element_with_most_spin": {"W": 6}, "spin_on_the_added_W_where_the_state_has_unpaired_electrons": {"mean": 0.73, "standard_deviation": 0.03, "sites": 6}, "bonds_of_the_added_W": {"O": {"mean_number": 4.3, "mean_length_angstrom": 1.87}}, "formation_energy_in_r2scan_ev": {"mean": 1.95, "standard_deviation": 0.34, "sites": 6}}, {"charge": "0", "sites_by_where_its_carriers_lie": {"on or beside the defect": 6}, "sites_where_it_is_the_lowest_of_the_charges_tried_somewhere_in_the_gap": 6, "sites_by_unpaired_electrons": {"2": 6}, "sites_by_element_with_most_spin": {"W": 6}, "spin_on_the_added_W_where_the_state_has_unpaired_electrons": {"mean": 1.5, "standard_deviation": 0.04, "sites": 6}, "bonds_of_the_added_W": {"O": {"mean_number": 4.5, "mean_length_angstrom": 1.97}}, "formation_energy_in_r2scan_ev": {"mean": 5.25, "standard_deviation": 0.5, "sites": 6}}, {"charge": "−1", "sites_by_where_its_carriers_lie": {"on or beside the defect": 6}, "sites_where_it_is_the_lowest_of_the_charges_tried_somewhere_in_the_gap": 6, "sites_by_unpaired_electrons": {"1": 6}, "sites_by_element_with_most_spin": {"W": 6}, "spin_on_the_added_W_where_the_state_has_unpaired_electrons": {"mean": 0.75, "standard_deviation": 0.04, "sites": 6}, "bonds_of_the_added_W": {"O": {"mean_number": 4.0, "mean_length_angstrom": 1.93}, "Si": {"mean_number": 0.7, "mean_length_angstrom": 2.51}}, "formation_energy_in_r2scan_ev": {"mean": 10.35, "standard_deviation": 0.59, "sites": 6}}], "film": {"cells": 6, "atoms_in_a_cell": {"O": 72, "Si": 36}, "atoms_of_all_its_cells_by_number_of_bonds_in_r2scan": {"O": {"2": 432}, "Si": {"4": 216}}, "density_in_r2scan_rvv10_g_per_cm3": 2.26, "static_dielectric_constant_in_r2scan": 3.8, "electronic_dielectric_constant_in_r2scan": 2.14, "gap_in_hse06_ev": 7.49, "gap_in_r2scan_ev": 6.37, "cells_found_to_trap_one_hole_stably_with_nothing_added_in_hse06": "2 of 6", "cells_found_to_trap_one_electron_stably_with_nothing_added_in_hse06": "1 of 6"}, "notes_on_the_results": {"warnings": ["HSE06 often shares a hole between two O in silica, as at five of our six sites of Al there, where spin resonance finds it on one."]}, "run_times": ["a batch of r²SCAN relaxations in our DFT code, 101 runs (108 atoms): 15 to 1,035 s each on 16 vCPUs (AMD EPYC, Intel Xeon).", "a batch of r²SCAN single points in our DFT code, 6 runs (108 atoms): 9 to 12 s each on 16 vCPUs (AMD EPYC).", "a batch of HSE06 relaxations in our DFT code, 40 runs (108 atoms): 62 to 980 s each on 16 vCPUs (AMD EPYC).", "a batch of HSE06 single points in our DFT code, 12 runs (108 atoms): 28 to 1,053 s each on 16 vCPUs (AMD EPYC)."]}